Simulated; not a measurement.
{"formula": "Mg4Pt5Al", "space_group": "P4/mmm", "property": "electric field gradients and quadrupole couplings", "method": {"name": "r²SCAN", "program": "dft", "known_error": "These runs use's own PAW data, which differ from the ground state's."}, "notes": ["The gradients are for atoms at rest. Vzz is the tensor's principal value of largest size. A coupling is the size of eQVzz/h, for the isotope's tabulated quadrupole moment Q (Stone, IAEA, INDC(NDS)-0833, 2021). A site's number counts its element's sites in the structure's order.", "Spin–orbit coupling is left out, which can move the gradients at and beside Pt. In our tests it moved some heavy elements' by next to nothing, and Bi's in Bi₂Se₃ by over half."], "caution": "Some of these results are doubtful; see the notes after them.", "values": {"sites": {"Mg1": {"Vzz_1e21_V_per_m2": -0.72, "asymmetry": 0.0, "isotope": "25Mg", "quadrupole_coupling_size_MHz": 3.47, "highest_NQR_line_MHz": 1.04}, "Mg2": {"Vzz_1e21_V_per_m2": -0.62, "asymmetry": 0.0, "isotope": "25Mg", "quadrupole_coupling_size_MHz": 2.96, "highest_NQR_line_MHz": 0.888}, "Pt1": {"Vzz_1e21_V_per_m2": 22.7, "asymmetry": 0.0, "Vzz_axis": "along c"}, "Pt2": {"Vzz_1e21_V_per_m2": 23.8, "asymmetry": 0.0, "Vzz_axis": "along c"}, "Pt3": {"Vzz_1e21_V_per_m2": 6.56, "asymmetry": 0.0, "Vzz_axis": "along c"}, "Al": {"Vzz_1e21_V_per_m2": -0.33, "asymmetry": 0.0, "isotope": "27Al", "quadrupole_coupling_size_MHz": 1.17, "highest_NQR_line_MHz": 0.351}}}, "structure": {"cell": {"a": 2.951, "c": 17.533}, "sites": [["Mg", "2g", 0, 0, 0.1008], ["Mg", "2g", 0, 0, 0.3021], ["Pt", "1c", 0.5, 0.5, 0], ["Pt", "2h", 0.5, 0.5, 0.2016], ["Pt", "2h", 0.5, 0.5, 0.411], ["Al", "1b", 0, 0, 0.5]], "relaxed_in": "r²SCAN", "starting_structure": "a calculated one from the Open Quantum Materials Database"}, "ground_state": {"method": "r²SCAN", "program": "dft", "energy_above_hull_meV_per_atom": 8, "magnetic_order": "none"}, "notes_on_the_results": {"notes": ["By Löwdin's projections in the DFT code, Pt1's d orbitals hold 9.40 electrons, and dxy + dx²−y² − (dxz + dyz)/2 − dz² is −0.07, with z along the axis of Vzz; Pt2's d orbitals hold 9.40 electrons, and dxy + dx²−y² − (dxz + dyz)/2 − dz² is −0.07, with z along the axis of Vzz; Pt3's d orbitals hold 9.20 electrons, and dxy + dx²−y² − (dxz + dyz)/2 − dz² is −0.09, with z along the axis of Vzz. These counts move charge from anions to cations, so they compare only between sites with like neighbours, and to about 0.03 electron. A positive imbalance makes Vzz more positive, but uneven p orbitals, which aren't counted, often outweigh it.", "The gradient at Pt1, Pt2 and Pt3 is what is left of large parts that cancel.", "At Mg1, Mg2 and Al, a coarser mesh of k-points may change the gradient by up to a quarter, or by 0.04 × 10²¹ V/m² where it is small.", "We haven't compared a gradient at Pt1, Pt2 and Pt3 with measurement, so the known error doesn't cover it."]}, "run_times": {"this_property": ["r²SCAN single point with electric field gradients (10 atoms, 2,646 k-points): 55 s on 4 vCPUs (Intel Xeon).", "r²SCAN single point with electric field gradients on a coarser k-mesh as a check (10 atoms, 1,350 k-points): 26 s on 4 vCPUs (Intel Xeon).", "r²SCAN single point (10 atoms, 576 k-points): 22 s on 4 vCPUs (AMD EPYC).", "Together these used 6.9 vCPU-minutes."]}}